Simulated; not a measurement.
{"step": "SiH3CH3* → CH3* + SiH3*", "covered_by": "CH3O*, 12 in the cell, or 7.9 a nm²", "face": "TaSi₂(10-12)", "about": "Part of a network of reactions for the thermal atomic layer deposition of TaSi2 on itself. The slab was cut from the crystal at rev-vdW-DF2's lattice (a = 4.800, c = 6.586 Å), and is 7.6 Å thick, with its lowest 52% of atoms held and Si outermost. In rev-vdW-DF2 it had the lowest surface energy of 24 endings of 6 low-index faces that aren't polar, each in its smallest cell, at chemical potentials midway between those of the film's equilibria with its two neighbouring solids. In rev-vdW-DF2's tests of this slab with Cl, CO and an adatom, a finer k-mesh than the energies' moved an energy of adsorption by up to 0.009 eV (0.6%), a wider cell (where the site was the same) by 0.01 eV (0.7%), and more held layers by 0.06 eV (3.8%), where the percentages are of those energies' mean size.", "method": "Plane-wave PAW DFT in our DFT code. rev-vdW-DF2 made the structures and vibrations, from starts that learned potentials proposed, and r²SCAN+rVV10, optB88-vdW and RPBE are single points on those structures. optB88-vdW is close kin to rev-vdW-DF2, so their agreement shows little. RPBE has no dispersion, so it binds large fragments too weakly, to the slab and to each other. A star marks what is adsorbed. Energies are electronic, with no zero-point energy unless they say so. PET-MAD ran with D3 dispersion. The slab is Ta27Si60, with its lowest 45 atoms held, in a cell of 1.53 nm² by 25 Å, with a dipole correction. Its k-mesh is 2×2 shifted for structures and 3×3 shifted for energies, which are extrapolated from a Gaussian smearing of 0.2 eV. Each energy had a search for lower electronic states. rev-vdW-DF2's also tested for a magnet, and the other methods have spin only where it found one. In a bond or a structure the slab's atoms are marked (s) and the layer's (l), and z is from the slab's highest atom under the layer alone. Atoms count as bonded within 1.22 times the sum of their covalent radii plus 0.1 Å, and hollows of different stacking aren't told apart. Wavenumbers are with the slab held still, so by the reduced mass the stretch of a bond to one of its atoms is too low, by up to about half where that atom is much the lighter. The layer is held still too, so the stretch of a heavy atom's bond to one of its light atoms can be several times too low. The layer's copies are spectators, and whatever the equation names is added to them. Every structure has that same count, which stay whole on the slab but are arranged anew, and its energy is taken against the layer alone, as its own search arranged it, which needn't be the lowest way. What is added can squeeze the spectators into the rest of a small cell, which can cost more than on a wide face at this coverage. Only a metal atom that is added, bare or in a complex, may bond to spectators, and not if one of its ligands is their like. Any other bond to one counts as another species, and so as another step. Whether such a layer would form, or last at a process's temperature, isn't tested here. Each reactant and product is at its lowest found, in a cell of its own with the whole layer. But SiH3CH3* was sought by landing the free molecule, so a lower form may lie behind a barrier. A path may pass through such a form, and the values still count from the given one.", "the_layer_alone_in_rev-vdW-DF2": {"copies_by_their_bonds": {"O to 1 Si and 1 Ta": 7, "O to 1 Si": 5}, "it_rebuilds_the_face": "It moves atoms of the slab by up to about 1.5 Å."}, "search": "The learned potential PET-MAD began 18 scans and 40 guesses with the bonds half made, tried tops in 96 further arrangements of the spectators, and refined the lowest. DFT tried 1 of its lowest paths, and a lower one may exist. Moves between sites, of the spectators too, are taken to be faster than the step.", "known_errors": ["Against 15 barriers of small molecules on Ru, Rh, Ir and NiAl, derived from measurements (three are those of functionals that match molecular beams, one of them RPBE), the mean absolute error was 0.41 eV (46% of the mean size) in rev-vdW-DF2, 0.50 (55%) in r²SCAN+rVV10, 0.35 (39%) in optB88-vdW and 0.16 (18%) in RPBE. On average rev-vdW-DF2 put the 7 from the gas 0.56 eV (77%) too low, the 5 splittings on the surface 0.29 eV (31%) too low and the 3 recombinations 0.28 eV (22%) too high. In rev-vdW-DF2, 29 differences between them of over 0.2 eV (0.87 on average) were 58% off, and 86% had the right sign. So rev-vdW-DF2 missed our pass mark (0.2 eV and 25%, with differences under 50% off and 85% right in sign). RPBE met it. Trends between faces are barely tested. No measured case had a halogen, a precursor or a large ligand, or was on Mo or a silicide.", "That check is of clean faces. Among spectators only two values were checked, water's binding among O on Ru and CO's barrier to burning among O on Rh (with 0.44 of a layer, against the measured 0.5), and the mean absolute error was 0.18 eV (20% of the mean size) in rev-vdW-DF2, 0.33 (37%) in r²SCAN+rVV10, 0.18 (21%) in optB88-vdW and 0.27 (30%) in RPBE. These are too few for a pass.", "A lower arrangement may exist. A fragment that is no step's reactant has seldom had such a start.", "Of 161 random states and tops on covered faces, a search twice as long from another seed found one lower by over 0.1 eV for 29 (18%), by 1.12 eV at most, and only a higher one for 25. It found one for 1 of the 2 that had none.", "In 14 random cases with no spin in the narrower cells, VASP's r²SCAN+rVV10 gave the saddles' heights over their two ends within 0.008 eV of this program's on average (1.0% of their mean size), and 0.04 eV at worst."], "outcome": "The top is a saddle that was converged on DFT's forces, with a negative curvature along its mode. DFT relaxations from its two sides gave the structures before and after it. Those could stop at 0.05 eV/Å, so either may be a shelf and no true minimum.", "top_above_the_free_molecule_eV": {"covered": {"r²SCAN+rVV10": 2.43, "RPBE": 4.53, "signs": "agree"}}, "top_above_the_products_eV": {"covered": {"r²SCAN+rVV10": 2.88, "optB88-vdW": 3.28, "RPBE": 3.56}}, "rates": {"about": "By transition-state theory, at kT/h over the highest in free energy of the top and the two sides, with no tunnelling, diffusion or count of equivalent paths. Where two fragments meet, a constant is per site, and is to be multiplied by both coverages. The adsorbate's atoms vibrate harmonically on a rigid slab, with imaginary modes and those under 50 cm⁻¹ raised to that, which understates the entropy of what is loosely bound. They leave out the layer's own vibrations and the entropy of its arrangements. The reactants apart have no energy here, so no rise to them is counted.", "°C": [200, 300, 400], "backward": {"rev-vdW-DF2_zero_point_change_to_the_top_eV": -0.06, "rev-vdW-DF2_prefactor_over_the_top_at_300_°C_per_s": "6.2e+12", "log10_rate_constant_per_s": {"rev-vdW-DF2": [-18.1, -12.7, -8.9], "r²SCAN+rVV10": [-17.4, -12.1, -8.4], "optB88-vdW": [-21.5, -15.5, -11.3], "RPBE": [-24.6, -18.0, -13.4], "range": [7.2, 5.9, 5.0], "range_without_RPBE": [4.1, 3.4, 2.9]}}}, "in_rev-vdW-DF2": {"apart": {"CH3*": "C to 1 Si", "SiH3*": "Si to 1 Si"}, "along_the_path": {"before": {"eV_against_the_top_on_the_structures_mesh": -2.05, "parting_C1–Si5_Å": 1.87, "bonded": "it lies clear of the slab"}, "top": {"eV_against_the_top_on_the_structures_mesh": 0.0, "parting_C1–Si5_Å": 2.15, "bonded": "C to 1 Si; Si to 1 Si"}, "after": {"eV_against_the_top_on_the_structures_mesh": -1.64, "parting_C1–Si5_Å": 3.31, "bonded": "C to 1 Si; Si to 1 Si"}}, "at_the_top": {"bonds_to_the_slab_Å": {"C1–Si(s)": [2.12], "Si5–Si(s)": [2.76]}, "own_bonds_Å": {"C1–H2": 1.11, "C1–H3": 1.11, "C1–H4": 1.09, "C1–Si5": 2.15, "Si5–H6": 1.49, "Si5–H7": 1.5, "Si5–H8": 1.52}, "bader_charge_e": -0.21, "bader_charges_e": {"C1": -0.89, "H2": 0.1, "H3": 0.19, "H4": 0.03, "Si5": 2.32, "H6": -0.62, "H7": -0.65, "H8": -0.68}, "work_function_eV": {"the_layer_alone": 3.07, "with_it": 2.85}, "wavenumbers_cm-1": "499i 96 143 189 289 330 368 429 510 602 687 835 909 944 991 1056 1190 1396 1965 2100 2143 2693 2918 3073", "to_the_nearest_spectators_Å": ["H3–O(l) 1.84", "H4–H(l) 2.07", "H7–H(l) 2.55"]}}, "notes": ["In rev-vdW-DF2 the reactant's state has a rearranged layer and slab, which by themselves lie 0.69 eV below those against which the top is taken. The path wasn't joined to it, so no energy or rate is taken from that state.", "The clean face's top is no saddle.", "The two faces' tops are bound in unlike ways, so their difference includes a change of path."], "notes_on_the_results": {"doubts": ["CH3*, with the layer, moves an atom of the slab by about 2.0 Å, so it doesn't simply lie on the face as that was cut.", "SiH3*, with the layer, moves an atom of the slab by about 1.44 Å, so it doesn't simply lie on the face as that was cut.", "The top, with the layer, moves an atom of the slab by about 1.07 Å, so it doesn't simply lie on the face as that was cut."]}, "run_times": ["a search for a fragment's layers with the learned potential PET-MAD (197 atoms): 11,168 s on 16 vCPUs (AMD EPYC).", "anneals by molecular dynamics, and relaxations with a learned potential, and not DFT (147 atoms): 72 s on one shared H100.", "relaxations with a learned potential, and not DFT (147 atoms): 4 s on one shared H100.", "rev-vdW-DF2 relaxation of a slab in our DFT code, 5 runs (147 atoms): 308 to 1,739 s each on 16 vCPUs (AMD EPYC, Intel Xeon).", "rev-vdW-DF2 single point on a slab in our DFT code, with a search for lower electronic states, 3 runs (147 to 155 atoms): 45 to 602 s each on 16 vCPUs (AMD EPYC, Intel Xeon).", "a search for a fragment's poses with the learned potential PET-MAD (95 atoms): 370 s on 16 vCPUs (AMD EPYC).", "a search for a step's saddles with the learned potential PET-MAD, 2 runs (95 to 155 atoms): 1,265 to 4,719 s each on 16 vCPUs (AMD EPYC).", "a search for a fragment's poses among spectators with the learned potential PET-MAD (155 atoms): 4,218 s on 16 vCPUs (AMD EPYC).", "rev-vdW-DF2 search for a saddle and its ends in our DFT code, with the learned potential PET-MAD choosing the steps (155 atoms): 3,890 s on 16 vCPUs (Intel Xeon).", "r²SCAN+rVV10 single point on a slab in our DFT code, with a search for lower electronic states, 2 runs (147 to 155 atoms): 237 to 562 s each on 16 vCPUs (AMD EPYC, Intel Xeon).", "optB88-vdW single point on a slab in our DFT code, with a search for lower electronic states, 2 runs (147 to 155 atoms): 126 to 154 s each on 16 vCPUs (AMD EPYC, Intel Xeon).", "RPBE single point on a slab in our DFT code, with a search for lower electronic states, 2 runs (147 to 155 atoms): 90 to 97 s each on 16 vCPUs (AMD EPYC, Intel Xeon).", "rev-vdW-DF2 force constants of an adsorbate by finite differences in our DFT code, 2 runs (155 atoms): 651 to 1,990 s each on 16 vCPUs (Intel Xeon)."]}